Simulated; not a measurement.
{"formula": "Y2Mg", "space_group": "Cmcm", "property": "electric field gradients and quadrupole couplings", "method": {"name": "r²SCAN", "program": "dft", "known_error": "In our tests on 74 crystals, 83 quadrupole couplings of various elements lay typically 10% from the measured ones, and within 25% four times in five, though small ones can be far off."}, "notes": ["The gradients are for atoms at rest. Vzz is the tensor's principal value of largest size. A coupling is the size of eQVzz/h, for the isotope's tabulated quadrupole moment Q (Stone, IAEA, INDC(NDS)-0833, 2021). A site's number counts its element's sites in the structure's order."], "caution": "Some of these results are doubtful; see the notes after them.", "structure": {"cell": {"a": 3.767, "b": 17.163, "c": 5.47}, "sites": [["Y", "4c", 0, 0.0881, 0.25], ["Y", "4c", 0, 0.7726, 0.25], ["Mg", "4c", 0, 0.4308, 0.25]], "relaxed_in": "r²SCAN", "starting_structure": "a calculated one from the Alexandria database"}, "values": {"sites": {"Y1": {"Vzz_1e21_V_per_m2": -1.97, "asymmetry": 0.33}, "Y2": {"Vzz_1e21_V_per_m2": 6.92, "asymmetry": 0.1}, "Mg": {"Vzz_1e21_V_per_m2": -0.23, "asymmetry": 0.17, "Vzz_axis": "along c", "isotope": "25Mg", "quadrupole_coupling_size_MHz": 1.09, "highest_NQR_line_MHz": 0.325}}}, "ground_state": {"method": "r²SCAN", "program": "dft", "energy_above_hull_meV_per_atom": 8, "magnetic_order": "none"}, "notes_on_the_results": {"notes": ["At Y1 and Y2, a coarser mesh of k-points may change the gradient by up to a quarter, or by 0.04 × 10²¹ V/m² where it is small.", "The remaining notes are on the crystal's structure and ground state.", "Only estimates put some other structures of this formula higher, so one may still be lower. They rest on stored DFT results in the DFT code's r²SCAN."]}, "run_times": {"this_property": ["r²SCAN single point with electric field gradients, 2 runs (6 atoms): 6 s (1,120 k-points) and 17 s (2,250 k-points) on 16 vCPUs (AMD EPYC)."]}}